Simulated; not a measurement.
{"formula": "SrCN2", "space_group": "Pnma", "property": "point defect", "of": {"defect": "Y on Sr's site"}, "method": {"name": "HSE06 supercell at one k-point, with the atoms held where r²SCAN left them after a search in PBEsol, and corrected for its size", "program": "VASP 6.6.1, with our DFT code for the band gap and the permittivities, and pydefect 0.10.1 for the correction"}, "notes": ["Charges from +1 to −1 were calculated, in a supercell of 64 atoms whose images lie 9.6 Å apart. There, at one mean-value k-point, away from Γ, VASP relaxed eleven defect structures with PBEsol, and then, with r²SCAN, the best at each charge that the defect held. A relaxation stops, often at its first step in the second functional, once it is predicted to gain under 4 meV more in the first or 8 meV in the second, and that gain is counted. One that runs out of steps may have up to 50 meV left. The size correction (after Kumagai and Oba) uses a static permittivity of 6.3 to 8.7 by axis.", "This Y has its usual valence at a charge of +1, so at −1 the last electrons may be trapped on the host's atoms beside it. Only the nearest neighbours are listed, so longer bonds may be left out.", "The remaining notes are on the crystal's structure and ground state.", "The gap in r²SCAN is typically 20 to 30% too narrow, by our tests."], "caution": "Some of these results are doubtful; see the notes after them.", "structure": {"cell": {"a": 12.448, "b": 3.966, "c": 5.401}, "sites": [["Sr", "4c", 0.1308, 0.25, 0.1131], ["C", "4c", 0.377, 0.25, 0.1143], ["N", "4c", 0.3274, 0.25, 0.9168], ["N", "4c", 0.4234, 0.25, 0.3151]], "relaxed_in": "r²SCAN", "starting_structure": "a calculated one from the Materials Project"}, "values": {"host_band_gap_eV": 4.84, "stable_charges": null, "transition_levels": [{"charges": "+1/-1", "above_valence_band_eV": null, "below_conduction_band_eV": null}]}, "ground_state": {"method": "r²SCAN", "program": "our DFT code", "energy_above_hull_meV_per_atom": 0, "magnetic_order": "none"}, "notes_on_the_results": {"notes": ["VASP then ran HSE06 on three of the defect's structures and on the perfect cell, with the atoms held. Those are the states that were stable in r²SCAN or might become so, and the hybrid hasn't tested any other charge. The valence-band top is the perfect cell's highest level, moved by r²SCAN's step from its k-point to the true top, and the gap of 4.8 eV is HSE06's by our DFT code.", "As the Fermi level rises through the gap, the defect's charge seems to go from +1 to −1. (+1/−1) isn't settled: at a charge of 0, the study in r²SCAN, with self-interaction taken out, traps its electron, and the hybrid binds it less than that study does, and by under 0.6 eV if at all, on a structure from that study. Whatever that state's energy, the charges +1 and −1 cross 4.33 eV above the valence-band top and 0.51 eV below the conduction-band bottom, so the donor level is at least that deep. The charge of −1 may not be stable at all, since the state at a charge of 0 may lie lower.", "Counting from the valence-band top, the study from r²SCAN's energies, in the same gap, has (+1/0) at 3.52 eV. That study's energy at a charge of 0 isn't plain r²SCAN's, whose self-interaction tends to spread a carrier. The trapped electron's energy is taken from its orbital, as calculated in the same structure without that carrier. Not all of that study's levels are settled.", "At a charge of +1, it has 6 N at 2.36 to 2.42 Å and 1 C at 2.99 Å, where Sr had 6 N at 2.61 to 2.67 Å and 1 C at 3.06 Å. At a charge of −1, it has 6 N at 2.23 to 2.66 Å and 2 C at 2.50 to 3.09 Å, where Sr had 6 N at 2.61 to 2.67 Å and 1 C at 3.06 Å, and lies 0.4 Å off the site.", "With self-interaction taken out, the study in r²SCAN traps an electron 1.32 eV from the conduction-band bottom, at a charge of 0. Methods can differ by half an eV or more on such a carrier, even on one structure.", "These further numbers aren't settled. A state at a charge of 0 isn't counted, since a carrier is bound less than in r²SCAN with its self-interaction taken out. If it is counted, then by HSE06's own states, at +1, 0 and −1, the metastable (+1/0) lies 0.42 eV below the conduction-band bottom.", "No starting structure put a second electron into the first one's distortion, so a state with two may lie lower than any here, which would deepen its level or add one.", "HSE06 often makes so wide a gap too narrow, by a few tenths of an eV or, in the widest, by over 2 eV, so levels may lie further from one edge or both than is given, and one just inside the true gap may be missed."], "on_the_method": {"known_error": "Twenty donors' levels were 0.13 eV from measured ones on average, but the eight deeper than 0.1 eV were 0.3 off and the worst 1.2."}}, "run_times": {"this_property": ["Our DFT code, r²SCAN single point (16 atoms, 40 k-points): 4 s on 4 vCPUs (Intel Xeon 6975P-C).", "Our DFT code, HSE06 single point with band energies (16 atoms, 30 k-points, bands at 4 k-points): 36 s on 16 vCPUs (AMD EPYC).", "Our DFT code, r²SCAN single point with band energies (16 atoms, 72 k-points, bands at 4 k-points): 8 s on 4 vCPUs (AMD EPYC 9R45).", "Our DFT code, r²SCAN DFPT Γ-point phonons, permittivity and Born charges with their ground state (16 atoms, 40 k-points, further k-points of its own for the field's response): 26 s on 16 vCPUs (AMD EPYC).", "pydefect, finite-size charge corrections, 20 runs: 2 to 5 s each on 4 vCPUs, summing to 55 s.", "Its runs, timed or not, include those on the perfect crystal, and the semilocal search for the defect's structures."]}}